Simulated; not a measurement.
{"material": "amorphous B₆₃H₃₀N₇ at 1.746 g/cm³", "family": "covalent amorphous films", "design": {"base": "B", "second": "H", "second_percent": 30, "third": "N", "third_percent": 7, "fourth": null, "fourth_percent": 0, "packing": 79}, "nominal_atomic_percent": {"B": 63.0, "H": 30.0, "N": 7.0}, "method": "One cell of this glass, which learned potentials quenched from the melt and DFT then relaxed. One cell's values scatter about the glass's. Springs hindered gas molecules from forming while it was hot, and where there is Si they also hinder any O from bonding to C or H. The density is an input. So fast a quench leaves far more dangling bonds than a real film has, and the composition may really crystallise or unmix. VASP then calculated the cells in r²SCAN+rVV10 at one k-point, without spin. A cell counts as relaxed if no force is over 0.15 eV/Å. A learned potential proposes how the ions follow a strain or a field, and directions in which it slides are pinned. That can leave one cell's modulus a fifth too high. The moduli are Voigt's averages, an upper bound. Neighbours are counted within 0.4 Å of the sum of their covalent radii but not across four-membered rings, and their means are over the atoms other than hydrogen. The mean bond length averages each kind of bond's median, and leaves out bonds to hydrogen. The formation energy is from the elements' crystals and molecules, whose runs had their own cutoff and k-meshes, with no correction. The electrons' responses are plain r²SCAN's. The spectrum is of independent electrons on a finer mesh, with the empty bands raised by HSE06's shift. The index is at 633 nm, from ε∞ in a finite field, with that spectrum's dispersion. A defect's absorption can pull a cell's index below √ε∞.", "check_against_measurements": {"summary": "Against measurements on deposited films, at their measured densities, this method's mean error, and its root-mean-square error in a change, were: Young's modulus 15% high and 31% (9 cases, and 4 with no value); index 31% high and 76% (10 cases, and 7 with no value); dielectric constant κ 4% low and 23% (13 cases, and 1 with no value). Over amorphous materials of all sorts, they were 1% high and 2% for 50 bond lengths, and 1% high and 13% for 53 coordination numbers. The index did no better than predicting no change. No formation energy or thermal conductivity was compared.", "properties": {"Young's modulus": {"bar": "missed, with an error in a change of 31%, against a bar of 22% and 143% for predicting no change", "least_change_taken_as_resolved": "37%"}, "dielectric constant κ": {"bar": "missed, with an error in a change of 23%, against a bar of 15% and 40% for predicting no change", "least_change_taken_as_resolved": "27%"}, "mean bond length": {"bar": "missed, with an error in a change of 2.7% among films, against a bar of 2% and 22% for predicting no change", "least_change_taken_as_resolved": "4%"}, "mean coordination number": {"bar": "missed, with an error in a change of 13% (15% among films), against a bar of 10% and 69% for predicting no change", "least_change_taken_as_resolved": "17%"}}, "failed": {"refractive index": "an error in a change of 76%, against a bar of 3.5% and 18% for predicting no change"}}, "atoms_in_the_cell": {"B": 79, "H": 38, "N": 9}, "density_g_per_cm3": 1.746, "youngs_modulus_gpa": 121.933, "mean_coordination": 5.42, "mean_bond_length_angstrom": 1.75, "formation_energy_ev_per_atom": -0.06, "pressure_gpa": 2.45, "bulk_modulus_gpa": 78.642, "shear_modulus_gpa": 49.104, "failures": [], "structure_from_the_learned_potential": {"cubic_cell_side_angstrom": 9.894, "positions_angstrom": {"B": [[4.808, 8.292, 8.95], [2.724, 4.251, 9.453], [3.706, 7.777, 7.688], [3.05, 2.011, 8.156], [9.281, 1.925, 1.195], [1.458, 4.398, 4.751], [4.1, 9.589, 0.058], [9.771, 7.537, 2.411], [2.307, 4.302, 1.306], [3.838, 0.447, 7.503], [6.701, 7.73, 4.21], [2.923, 2.746, 0.742], [8.154, 3.69, 8.44], [5.697, 2.429, 6.729], [3.969, 1.846, 6.528], [3.184, 5.653, 0.521], [7.634, 6.847, 6.486], [4.365, 4.869, 9.268], [3.611, 5.154, 2.13], [9.402, 7.745, 0.753], [2.551, 8.114, 5.191], [4.582, 2.672, 1.213], [8.669, 8.852, 1.836], [0.802, 3.029, 4.023], [9.023, 1.272, 9.494], [1.775, 9.417, 6.202], [9.64, 0.473, 2.004], [4.148, 3.106, 9.376], [2.587, 0.49, 2.515], [1.967, 1.723, 9.538], [2.847, 3.711, 5.521], [3.495, 8.877, 6.406], [1.145, 7.953, 1.171], [2.45, 9.044, 7.784], [4.963, 9.01, 7.341], [2.74, 0.316, 8.96], [3.926, 9.615, 1.708], [6.445, 1.326, 7.934], [7.652, 1.767, 0.581], [9.789, 3.579, 0.827], [1.352, 9.707, 1.516], [8.179, 3.255, 1.392], [1.615, 1.527, 4.107], [7.072, 4.485, 7.469], [4.905, 5.469, 0.934], [8.468, 4.424, 0.114], [3.679, 9.174, 3.244], [5.535, 3.889, 0.319], [7.12, 3.353, 9.867], [3.058, 8.285, 9.231], [1.432, 1.129, 5.829], [6.456, 9.034, 6.161], [0.402, 2.385, 6.694], [1.005, 0.267, 3.086], [9.346, 2.373, 8.152], [1.9, 5.911, 9.163], [0.427, 2.31, 9.648], [6.225, 1.538, 5.342], [9.826, 9.328, 0.62], [1.364, 3.932, 6.471], [2.226, 2.491, 6.711], [1.313, 4.652, 8.39], [7.681, 2.036, 8.74], [3.554, 7.088, 6.182], [2.915, 1.965, 5.223], [9.892, 3.596, 5.432], [3.367, 3.413, 2.364], [5.002, 4.12, 2.044], [2.551, 3.057, 3.882], [1.32, 8.454, 2.863], [2.232, 7.16, 0.21], [0.036, 1.876, 5.035], [4.808, 1.965, 8.105], [6.589, 9.532, 7.799], [6.299, 9.357, 3.832], [9.819, 3.881, 8.989], [5.164, 0.223, 8.627], [9.586, 9.071, 3.34], [2.713, 0.734, 0.828]], "H": [[0.718, 4.141, 2.657], [7.497, 8.892, 1.772], [6.263, 0.091, 2.835], [5.403, 4.491, 6.265], [6.033, 6.338, 7.764], [5.592, 7.589, 9.464], [9.515, 5.969, 6.845], [3.468, 5.804, 3.11], [4.542, 5.388, 8.224], [5.792, 4.165, 2.909], [6.655, 3.374, 4.45], [1.543, 5.043, 7.165], [8.24, 5.548, 0.378], [8.859, 4.169, 5.396], [7.171, 5.694, 3.828], [1.206, 8.91, 7.32], [9.462, 9.872, 9.356], [2.33, 6.867, 5.783], [5.61, 6.409, 1.052], [0.513, 5.41, 1.643], [7.349, 8.838, 8.4], [6.978, 2.071, 3.438], [7.491, 6.24, 8.515], [8.933, 7.124, 9.774], [1.39, 5.5, 4.324], [9.555, 6.526, 3.001], [8.938, 1.31, 4.767], [5.109, 1.646, 1.485], [4.35, 6.521, 5.516], [4.292, 9.603, 4.164], [1.233, 8.448, 5.545], [6.783, 6.574, 2.462], [7.866, 3.641, 2.468], [9.447, 6.998, 5.489], [9.054, 9.048, 4.403], [6.927, 0.97, 1.058], [2.935, 7.153, 3.377], [3.795, 4.364, 5.767]], "N": [[2.601, 8.078, 3.68], [7.004, 6.048, 7.635], [6.853, 7.723, 5.672], [6.896, 6.589, 3.459], [6.627, 2.382, 4.328], [6.299, 0.115, 5.112], [0.839, 4.439, 1.654], [6.084, 3.888, 6.71], [8.993, 6.65, 6.317]]}}, "structure_relaxed_by_dft": {"cubic_cell_side_angstrom": 9.894, "positions_angstrom": {"B": [[5.165, 8.209, 8.929], [2.833, 4.159, 9.477], [3.938, 7.716, 7.761], [2.304, 2.793, 8.552], [9.275, 2.001, 1.303], [1.37, 4.401, 4.801], [4.482, 9.29, 0.261], [0.112, 7.682, 2.362], [2.366, 4.251, 1.337], [3.98, 0.387, 7.459], [6.509, 7.591, 3.851], [3.008, 2.671, 0.792], [8.107, 3.758, 8.527], [5.756, 2.333, 6.715], [4.279, 1.641, 6.305], [3.216, 5.612, 0.5], [7.548, 6.804, 6.102], [4.445, 4.831, 9.312], [3.61, 5.147, 2.144], [9.686, 7.898, 0.707], [2.448, 8.183, 5.495], [4.619, 2.625, 1.29], [8.843, 8.932, 1.869], [0.768, 2.958, 4.171], [8.96, 1.313, 9.596], [1.368, 9.319, 6.383], [9.758, 0.573, 2.047], [4.275, 3.059, 9.35], [2.571, 9.558, 2.076], [1.958, 1.519, 9.819], [2.711, 3.715, 5.699], [3.628, 8.869, 6.551], [1.491, 8.112, 1.242], [2.693, 9.12, 7.93], [5.181, 8.962, 7.327], [3.236, 0.183, 9.161], [4.483, 9.251, 1.985], [6.439, 1.352, 8.025], [7.643, 1.863, 0.719], [9.8, 3.646, 0.928], [1.378, 0.395, 1.194], [8.191, 3.347, 1.511], [1.564, 1.488, 4.281], [7.147, 4.433, 7.33], [4.917, 5.464, 0.972], [8.461, 4.514, 0.205], [3.571, 8.988, 3.436], [5.553, 3.898, 0.407], [7.12, 3.417, 0.094], [3.4, 8.185, 9.31], [1.331, 1.123, 6.028], [6.069, 8.846, 5.806], [0.224, 2.412, 6.755], [1.262, 0.385, 3.053], [9.261, 2.422, 8.246], [1.808, 6.001, 9.14], [0.385, 2.352, 9.711], [5.658, 1.295, 5.083], [9.852, 9.508, 0.562], [1.156, 3.967, 6.5], [1.999, 2.533, 6.901], [1.348, 4.569, 8.473], [7.608, 2.097, 8.875], [3.566, 7.095, 6.278], [2.858, 1.982, 5.457], [9.712, 3.591, 5.433], [3.377, 3.409, 2.483], [5.006, 4.123, 2.127], [2.506, 3.047, 4.019], [1.525, 8.522, 3.029], [2.337, 7.146, 0.168], [9.842, 1.833, 5.126], [4.745, 1.937, 8.035], [6.729, 9.693, 7.495], [5.515, 8.988, 3.501], [9.794, 3.915, 9.089], [5.284, 0.19, 8.633], [9.803, 9.197, 3.308], [3.059, 0.796, 0.851]], "H": [[0.785, 4.52, 2.682], [7.661, 8.894, 1.859], [5.649, 9.813, 2.435], [5.602, 4.286, 5.953], [5.994, 6.221, 7.399], [6.038, 7.533, 9.354], [9.517, 6.063, 6.343], [3.403, 5.852, 3.07], [4.694, 5.316, 8.266], [5.814, 4.215, 2.976], [6.448, 3.103, 4.299], [1.339, 5.037, 7.224], [8.276, 5.663, 0.43], [8.675, 4.143, 5.285], [7.654, 5.831, 3.61], [1.443, 9.088, 7.796], [9.297, 0.048, 9.332], [2.243, 6.992, 6.096], [5.568, 6.442, 1.092], [0.683, 5.512, 1.427], [7.76, 9.101, 7.646], [6.756, 1.761, 3.343], [7.43, 6.345, 8.156], [9.25, 7.162, 9.792], [1.304, 5.507, 4.372], [9.845, 6.639, 2.915], [8.86, 1.26, 4.801], [5.216, 1.646, 1.542], [4.216, 6.45, 5.519], [3.564, 0.051, 4.133], [0.288, 8.798, 6.561], [7.008, 6.394, 2.167], [7.887, 3.703, 2.606], [9.349, 7.257, 5.149], [9.286, 9.174, 4.375], [6.954, 1.041, 1.227], [2.805, 6.995, 3.754], [3.624, 4.397, 6.039]], "N": [[2.548, 7.957, 3.989], [6.992, 6.005, 7.294], [6.676, 7.639, 5.329], [7.089, 6.538, 3.16], [6.278, 2.124, 4.158], [5.695, 9.764, 4.782], [0.907, 4.539, 1.667], [6.247, 3.733, 6.516], [8.898, 6.683, 5.847]]}}, "run_times": ["melt and quenches on learned NEPs in LAMMPS, and an anneal on PET-MAD-S 1.6, 6 runs (126 to 130 atoms): 8,192 to 8,507 s each on 4 vCPUs (AMD EPYC).", "r²SCAN+rVV10 relaxation in VASP, 6 runs (126 to 130 atoms): 447 to 1,409 s each on 16 vCPUs (AMD EPYC, Intel Xeon).", "r²SCAN response to a field in VASP, 4 runs (126 to 130 atoms): 470 to 2,023 s each on 16 vCPUs (AMD EPYC, Intel Xeon).", "r²SCAN response to a field in VASP (again, by damped steps, as the Born charges had missed their sum rule) (126 atoms): 1,553 s on 16 vCPUs (Intel Xeon).", "r²SCAN+rVV10 force constants in VASP, 4 runs (126 to 130 atoms): 646 to 1,142 s each on 16 vCPUs (AMD EPYC).", "r²SCAN+rVV10 elastic constants in VASP, 5 runs (126 to 130 atoms): 788 to 1,677 s each on 16 vCPUs (AMD EPYC, Intel Xeon).", "HSE06 levels in VASP, 4 runs (126 to 130 atoms): 81 to 158 s each on 16 vCPUs (AMD EPYC).", "r²SCAN optical spectrum in VASP, 4 runs (126 to 130 atoms): 229 to 613 s each on 16 vCPUs (AMD EPYC, Intel Xeon).", "r²SCAN+rVV10 elastic constants in VASP, with no result: 1,507 s on 16 vCPUs (AMD EPYC)."]}